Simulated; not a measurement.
{"subject": "Diffusion of one Ni adatom on bare cubic TaN(100), distorted", "series": ["Adatoms on bare cubic TaN(100), distorted, in which the adatom changes", "Ni adatoms on bare faces of compounds and semiconductors, in which the substrate changes"], "substrate": "The cell has Ta₄₈N₄₈ and one adatom, in 12.41 × 12.41 Å at 90°, and is 20.4 Å high. The slab was cut from the bulk crystal, with 3 atomic layers. The lowest is held at the bulk's places. The best arrangements from annealing with the learned potential PET-MAD-S were at most 0.01 eV lower in DFT. Its lattice constants are r²SCAN+rVV10's. Real cubic TaN has vacancies. This perfect, thin slab distorts, which in r²SCAN+rVV10 lifts one top N in four and lowers the energy by about 0.17 eV for each top Ta. That pattern is this cell's, not a measured one, and another functional or an adsorbate can change it. The clean slab was relaxed in each semilocal method, also from one random shake, which found nothing lower by over 0.02 eV.", "method": {"rev-vdW-DF2": "Plane-wave PAW in the DFT code, with a cutoff of 510 eV (the middle of a smooth one), 3 × 3 k-points centred on Γ, Gaussian smearing of 0.15 eV extrapolated to zero, and a dipole correction. Sites and saddles were run without spin, unless a test of each found a lower magnetic state. Each site and saddle is converged to 0.03 eV/Å on DFT's own forces, and each saddle's DFT curvature along its path is negative or nearly zero, unless a doubt says otherwise. Forces had an SCF tolerance of 1e-6 eV an atom, which is looser than the default. Each energy had the default, and the program's search for lower electronic states. In a magnetic slab that search keeps the order of the slab's moments.", "r²SCAN+rVV10": "Converged in the same way in the same cell, with a cutoff of 510 eV. Its points began at rev-vdW-DF2's, and it had no search of its own for other sites or paths.", "RPBE": "Converged in the same way in the same cell, with a cutoff of 510 eV. rev-vdW-DF2's points didn't give its barriers, so it had a search of its own, from those paths.", "search": "The learned potential PET-OMat-S v1.0.0, corrected to this case's 119 rev-vdW-DF2 points, proposed the structures. From 21 unlike places it found 11 sites and traced 19 paths between sites. Exchange with the surface's atoms isn't covered. Every energy here is DFT's, but which sites a saddle joins, and the stability of each point in other directions, rest on that corrected potential.", "left_out": "The energies have no zero-point or thermal part, and no spin–orbit coupling. The cell is neutral, and the surface has no defects but those named."}, "known_errors": ["Against 87 measured barriers on flat faces, mostly of metals, r²SCAN+rVV10's median error is 26% (0.08 eV), more often too high than too low, which misses our mark of 20%. Between cases that share an adatom or a substrate and differ by over 0.1 eV, it has the right order in 169 of 186 pairs, with a mean error of 47% of the mean difference. The measurements have errors too, and those of different laboratories sometimes differ severalfold. Only 9 of them aren't on metals (Ge(001), Si(001), TiO2(110), graphene), and there the median error is 31% (0.09 eV), or 26% in PBEsol.", "Against 26 measured adsorption energies of metal atoms, nearly all on metals, r²SCAN+rVV10's median error is 26% (0.53 eV; always guessing the measured median gives 15%), and it binds too strongly in 21. That misses our mark of 10%.", "A harder search from other starts, begun on another potential, was made for 19 random cases of this sort (4 slower ones, on the less symmetric faces above all, had not ended, and may do worse). It changed 1 of 18 barriers by over 0.03 eV (+0.12 eV), and 3 more had a value in only one of the searches. Rearranged structures are only met by chance, and it met one over 0.1 eV below the usual search's lowest in 4 of those cases. In one its lowest site was 0.1 eV (3%) lower.", "Thicker or wider slabs of this sort weren't tried with an adatom."], "meanings": "An adsorption energy is from the clean slab and the free atom, and is negative where the atom binds. A barrier for hopping is the highest saddle on the lowest route that was found from the adatom's lowest site to a copy of it, less that site's energy. A structure counts as rearranged, and not as a site, if an atom of the slab has left its place, or if the adatom lies over 2 Å below where it would touch the slab from above (by covalent radii).", "doubts": ["Some of these results are doubtful; see the notes after them."], "energies_eV": {"barrier for hopping, in the easiest direction": {"rev-vdW-DF2": 0.491, "r²SCAN+rVV10": 0.691}, "barrier for hopping, in any other direction": {"rev-vdW-DF2": 0.605, "r²SCAN+rVV10": 0.691}, "adsorption energy": {"rev-vdW-DF2": -3.555, "r²SCAN+rVV10": -3.294}}, "not_found": ["RPBE has no barrier for hopping in the easiest direction, as its search ended with no route whose site and highest saddle it had both matched to converged ones.", "The adsorption energy isn't given in RPBE, as atoms of this thin slab's middle layer have come off the held one."], "agreement_between_methods": ["The barrier for hopping spans 0.200 eV among these 2 methods, or 34% of their mean size.", "The adsorption energy spans 0.261 eV among these 2 methods, or 8% of their mean size.", "They agree on the sign of each energy that more than one of them gives."], "rates_per_second": {"about": "At 25, 100, 250 and 400 °C, for crossing one copy of that saddle from the site that its barrier counts from, by transition-state theory with no tunnelling or recrossing. Every method takes rev-vdW-DF2's prefactors, which treat the adatom alone, on a held slab, as a quantum harmonic oscillator. The prefactors haven't been checked against measurements, and an error of 0.1 eV in a barrier changes a rate 49-fold at 25 °C and 5.6-fold at 400 °C.", "hopping, in the easiest direction": {"prefactor": "3.3e12, 3.2e12, 3.2e12, 3.2e12 (from vibrations of 2.3, 2.9 and 7.9 THz at the site, and 2.9 and 5.7 THz across the saddle)", "rev-vdW-DF2": "1.6e4, 7.5e5, 5.9e7, 6.7e8", "r²SCAN+rVV10": "6.8e0, 1.5e3, 7.0e5, 2.1e7", "fastest_over_slowest": "2.4e3, 5.0e2, 84, 31"}, "hopping, in any other direction": {"prefactor": "2.1e12, 2.1e12, 2.1e12, 2.1e12 (from vibrations of 2.3, 2.9 and 7.9 THz at the site, and 4.5 and 5.7 THz across the saddle)", "rev-vdW-DF2": "1.2e2, 1.4e4, 3.1e6, 6.1e7", "r²SCAN+rVV10": "4.4e0, 9.7e2, 4.5e5, 1.4e7", "fastest_over_slowest": "28, 15, 6.7, 4.4"}}, "routes_in_rev-vdW-DF2": {"barrier for hopping, in the easiest direction": "On the corrected potential the route has 2 moves, of 3.2 and 3.2 Å, and advances by (0.0, 6.2) Å.", "barrier for hopping, in any other direction": "On the corrected potential the route has 12 moves, of 2.9, 0.6, 0.4, 0.5, 2.2, 3.2, 2.2, 0.5, 0.4, 0.6, 2.9 and 3.2 Å, and advances by (12.4, 6.2) Å."}, "sites_and_saddles_in_rev-vdW-DF2": {"lowest site": {"nearest_neighbours_A": "1 N at 1.82, 2 Ta at 2.59", "height_over_the_clean_slab's_outermost_atom_A": 1.26, "most_displaced_atom_of_the_slab": "N, by 0.22 Å", "adatom's_Bader_charge_e": -0.2, "adatom's_Hirshfeld_moment_muB": 0.0, "change_in_the_work_function_eV": 0.15, "atoms_around_the_adatom_A": "Ni 0.00 0.00 0.00; N -0.47 0.00 -1.76; Ta 1.32 1.50 -1.65; Ta 1.32 -1.51 -1.65; Ta -2.02 1.65 -1.72; Ta -2.02 -1.66 -1.72; N 2.87 0.00 -1.37; N -0.36 3.11 -1.61; N -0.36 -3.12 -1.61; N -3.45 0.00 -1.44; Ta -0.21 0.00 -3.89"}, "saddle of the hop in the easiest direction": {"energy_over_the_lowest_site_eV": 0.491, "nearest_neighbours_A": "2 Ta at 2.49", "height_over_the_clean_slab's_outermost_atom_A": 1.57, "most_displaced_atom_of_the_slab": "N, by 0.15 Å", "adatom's_Bader_charge_e": -0.35, "adatom's_Hirshfeld_moment_muB": 0.0, "change_in_the_work_function_eV": 0.15, "adatom's_rough_share_of_the_motion_along_the_path": 0.97, "atoms_around_the_adatom_A": "Ni 0.00 0.00 0.00; Ta 1.54 -0.01 -1.95; Ta -1.54 0.00 -1.95; N 0.00 -1.67 -1.99; N -0.01 1.67 -1.99; N 3.04 1.57 -1.66; N -3.05 -1.57 -1.66; N 3.12 -1.54 -1.71; N -3.12 1.54 -1.71; Ta 1.64 -3.11 -2.07; Ta -1.65 3.12 -2.07; Ta 1.63 3.16 -2.08; Ta -1.64 -3.16 -2.08"}, "saddle of the hop in another direction": {"energy_over_the_lowest_site_eV": 0.605, "nearest_neighbours_A": "1 N at 2.06, 1 N at 2.15, 2 Ta at 2.43", "height_over_the_clean_slab's_outermost_atom_A": 1.25, "most_displaced_atom_of_the_slab": "Ta, by 0.17 Å", "adatom's_Bader_charge_e": -0.02, "adatom's_Hirshfeld_moment_muB": 0.0, "change_in_the_work_function_eV": 0.11, "adatom's_rough_share_of_the_motion_along_the_path": 0.91, "atoms_around_the_adatom_A": "Ni 0.00 0.00 0.00; N -1.63 0.00 -1.26; N 1.51 0.00 -1.53; Ta -0.15 -1.72 -1.72; Ta -0.15 1.72 -1.72; N -1.70 -3.12 -1.31; N -1.70 3.12 -1.31; N 1.47 -3.14 -1.60; N 1.47 3.14 -1.60; Ta 3.10 -1.51 -1.73; Ta 3.10 1.50 -1.73; Ta -3.11 1.52 -1.73; Ta -3.11 -1.52 -1.73; N -0.08 -1.39 -3.86; N -0.08 1.39 -3.86; Ta -1.75 0.00 -3.74; Ta 1.60 0.00 -3.84"}}, "in_the_other_searches": {"RPBE": {"lowest site": {"nearest_neighbours_A": "1 N at 1.86, 1 Ta at 2.50, 1 Ta at 2.56", "size_of_the_adatom's_moment_muB": 0.24}}}, "clean_surface": {"work_function_eV": {"rev-vdW-DF2": 3.69, "r²SCAN+rVV10": 3.33, "RPBE": 3.24}, "top_layer's_d_band_centre_from_the_Fermi_level_eV": {"rev-vdW-DF2": {"Ta": 0.46}}, "largest_Hirshfeld_moment_of_an_atom_muB": {"rev-vdW-DF2": 0.0, "r²SCAN+rVV10": 0.34, "RPBE": 0.0}}, "free_atom": {"moment_muB": {"rev-vdW-DF2": 2.0, "r²SCAN+rVV10": 2.0, "RPBE": 2.0}}, "notes_on_the_results": {"doubts": ["The search in RPBE stopped at its limit of paths or time, with rival routes untraced, so a barrier may be too high, and the direction that is called the easiest is only the easiest that was found.", "The search met a structure in which the atom has gone beneath the surface, or displaced or reacted with its atoms, and which is 1.47 eV lower in RPBE. So any barriers are those of a metastable adatom, and the barrier to that structure, which wasn't calculated, may be lower.", "For the free atom, the program warned in rev-vdW-DF2 that it couldn't confirm the electronic state as the lowest.", "The clean slab is magnetic in r²SCAN+rVV10 (up to 0.34 μB on an atom), but not in rev-vdW-DF2 and RPBE. That magnetism may be an error of the functional, which its values then carry."]}, "run_times": ["r²SCAN+rVV10 relaxation of a clean slab (96 atoms): 7,028 s on 16 vCPUs (AMD EPYC).", "rev-vdW-DF2 relaxation of a clean slab, 2 runs (96 atoms): 578 to 790 s each on 16 vCPUs (AMD EPYC).", "search for sites and paths on the learned potential PET-OMat-S v1.0.0 (97 atoms): 948 s on 8 vCPUs (AMD EPYC).", "rev-vdW-DF2 single points that steer the search in the DFT code, 15 runs (97 atoms): 340 to 988 s each on 16 vCPUs (AMD EPYC, AMD EPYC 9755, Intel Xeon, Intel Xeon 6975P-C).", "search for sites and paths on the learned potential PET-OMat-S v1.0.0, corrected to the DFT points so far, 12 runs (97 atoms): 397 to 9,339 s each on 16 vCPUs (AMD EPYC, Intel Xeon).", "rev-vdW-DF2 points that settle a minimum, and its search for lower states, in the DFT code, 3 runs (97 atoms): 1,247 to 1,942 s each on 16 vCPUs (AMD EPYC, Intel Xeon 6975P-C).", "rev-vdW-DF2 points that settle a saddle, and its search for lower states, in the DFT code, 8 runs (97 atoms): 1,486 to 5,541 s each on 16 vCPUs (AMD EPYC, Intel Xeon, Intel Xeon 6975P-C, Intel Xeon Platinum 8488C).", "rev-vdW-DF2 single point of a clean slab, with the search for lower states, in the DFT code (96 atoms): 542 s on 16 vCPUs (AMD EPYC).", "rev-vdW-DF2 states of a free atom in the DFT code (1 atoms): 324 s on 8 vCPUs (AMD EPYC).", "rev-vdW-DF2 single points for the adatom's vibrations in the DFT code, 3 runs (97 atoms): 1,204 to 2,510 s each on 16 vCPUs (Intel Xeon).", "r²SCAN+rVV10 single point of a clean slab, with the search for lower states, in the DFT code (96 atoms): 89 s on one H100.", "r²SCAN+rVV10 states of a free atom in the DFT code (1 atoms): 150 s on 8 vCPUs (AMD EPYC).", "r²SCAN+rVV10 points that settle a saddle, and its search for lower states, in the DFT code, 3 runs (97 atoms): 3,846 to 7,203 s each on 32 vCPUs (AMD EPYC).", "r²SCAN+rVV10 points that settle a minimum, and its search for lower states, in the DFT code, 2 runs (97 atoms): 4,270 to 8,617 s each on 32 vCPUs (AMD EPYC).", "RPBE relaxation of a clean slab, 2 runs (96 atoms): 728 to 980 s each on 16 vCPUs (AMD EPYC).", "RPBE single point of a clean slab, with the search for lower states, in the DFT code (96 atoms): 894 s on 16 vCPUs (AMD EPYC).", "RPBE states of a free atom in the DFT code (1 atoms): 23 s on 8 vCPUs (AMD EPYC).", "RPBE points that settle a saddle, and its search for lower states, in the DFT code, 15 runs (97 atoms): 628 to 5,069 s each on 16 vCPUs (AMD EPYC, AMD EPYC 9755, Intel Xeon, Intel Xeon 6975P-C, Intel Xeon Platinum 8488C).", "RPBE points that settle a minimum, and its search for lower states, in the DFT code, 6 runs (97 atoms): 3,767 to 6,868 s each on 16 vCPUs (AMD EPYC, Intel Xeon, Intel Xeon 6975P-C, Intel Xeon Platinum 8375C).", "RPBE points that settle a minimum, and its search for lower states, in the DFT code, 4 runs (97 atoms): 1,356 to 6,669 s each on 32 vCPUs (AMD EPYC, Intel Xeon 6975P-C, Intel Xeon Platinum 8488C).", "search for sites and paths on the learned potential PET-OMat-S v1.0.0, corrected to the DFT points so far (97 atoms): 5,890 s on 8 vCPUs (AMD EPYC).", "RPBE single points that steer the search in the DFT code, 53 runs (97 atoms): 199 to 4,170 s each on 16 vCPUs (AMD EPYC, AMD EPYC 9755, Intel Xeon, Intel Xeon 6975P-C, Intel Xeon Platinum 8375C, Intel Xeon Platinum 8488C).", "RPBE points that settle a saddle, and its search for lower states, in the DFT code, 8 runs (97 atoms): 1,702 to 19,497 s each on 32 vCPUs (AMD EPYC, AMD EPYC 9755, Intel Xeon 6975P-C).", "rev-vdW-DF2 points that settle a minimum, and its search for lower states, in the DFT code (97 atoms): 66 s on one H100.", "r²SCAN+rVV10 points that settle a minimum, and its search for lower states, in the DFT code (97 atoms): 240 s on one H100."]}